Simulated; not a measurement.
{"formula": "K2AgClF6", "space_group": "P-1", "property": "band gap", "method": {"name": "HSE06, without phonons or spin–orbit coupling, but for the values that name the coupling", "program": "dft", "known_error": "In our one test on a compound with trivalent Cu, Ag or Au, the mixed-valent AgO, HSE06's gap was a few tenths of an eV narrower than the measured one, though it often overstates other metals' gaps between d levels."}, "notes": ["If this gap lies between the filled and the empty d levels of Ag, excitations within that shell can absorb light far below it.", "HSE06's band edges were sought on its k-mesh, at points where the ground state's bands lie at or near their edges, and where its own levels pointed to a narrower gap. So a place that symmetry doesn't fix is usually taken from those bands, and is only rough.", "Coordinates of k are in the reciprocal axes of the conventional cell."], "structure": {"cell": {"a": 5.761, "b": 6.583, "c": 6.37, "alpha": 102.77, "beta": 107.9, "gamma": 113.26}, "sites": [["K", "2i", 0.4483, 0.2452, 0.6924], ["Ag", "1a", 0, 0, 0], ["Cl", "1g", 0, 0.5, 0.5], ["F", "2i", 0.0347, 0.8046, 0.6086], ["F", "2i", 0.2486, 0.3051, 0.0112], ["F", "2i", 0.3129, 0.0121, 0.2367]], "relaxed_in": "r²SCAN", "starting_structure": "a calculated one from the Alexandria database"}, "values": {"band_gap_eV": 2.54, "gap_type": "indirect", "valence_top_at": "zone-boundary point k = (0.5, 0, −0.5)", "conduction_bottom_at": "zone-boundary point k = (−0.5, 0.5, 0.5)", "least_direct_gap_eV": 2.62, "least_direct_gap_at": "near k = (−0.23, 0.21, 0.32)", "band_gap_with_spin_orbit_eV": 2.54}, "ground_state": {"method": "r²SCAN", "program": "dft", "energy_above_hull_meV_per_atom": 24, "band_gap_eV": 1.18, "magnetic_order": "none"}, "notes_on_the_results": {"notes": ["Spin–orbit coupling doesn't change the gap in r²SCAN on this structure, and so is taken not to change HSE06's.", "In hindsight, the test on AgO probably shows no error of HSE06's."]}, "run_times": {"this_property": ["HSE06 single point with band energies (10 atoms, 80 k-points, bands at 5 k-points): 27 s on 16 vCPUs (Intel Xeon).", "r²SCAN+SOC single point with band energies (10 atoms, 4×4×4 k-mesh, with a search for the band edges over many further k-points): 6 s on 16 vCPUs (AMD EPYC).", "Together these used 8.8 vCPU-minutes.", "Of these, the runs added for a study of the band edges with spin–orbit coupling (methods run: r²SCAN+SOC) used 96 vCPU-seconds.", "A calculation may also rest on runs that weren't added for it."]}}